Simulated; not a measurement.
{"formula": "Cr2P", "space_group": "Pnma", "property": "plasma frequency and Fermi velocity", "method": {"name": "r²SCAN", "program": "The DFT code and BoltzTraP2 26.3.1", "known_error": "In our tests on 28 metals, its plasma frequencies missed the measured ones by 13% in the median and were mostly too high, most of all in the magnets Fe and FeSn, at 1.7 and 2.6 times the measured."}, "notes": ["BoltzTraP2 interpolated the bands from 3822 irreducible k-points. The sums over the Fermi surface are at 300 K, without spin–orbit coupling, averaged over magnetic domains. The plasma frequency is Drude's, unscreened. All electrons are taken to have one mean free path λ, which isn't calculated. Correlations that make electrons heavier are left out.", "These are the figures of the magnetic order that is given, and can change much with that order.", "The remaining notes are on the crystal's structure and ground state.", "r²SCAN puts the magnetic metals Cr, Fe and Co too low in energy beside many of their compounds, so one that has been made can seem unstable, most of all where that element is among its competing phases.", "A non-collinear magnetic order, of which none was calculated, may be lower.", "r²SCAN can give a metal moments that are too large, or that the real one lacks, and can choose the wrong order.", "r²SCAN's large moments on Cr made several metals' volumes over 5% too large in our tests."], "caution": "The crystal's structure or ground state is in some doubt; see the notes after the results.", "structure": {"cell": {"a": 6.04, "b": 3.586, "c": 7.085}, "sites": [["Cr", "4c", 0.0309, 0.25, 0.1652], ["Cr", "4c", 0.1403, 0.25, 0.5526], ["P", "4c", 0.2574, 0.25, 0.8606]], "relaxed_in": "r²SCAN", "starting_structure": "a calculated one from the Open Quantum Materials Database"}, "values": {"plasma_frequency_eV": 1.55, "rms_fermi_velocity_1e5_m_per_s": 1.33, "resistivity_times_mean_free_path_1e-16_ohm_m2": 30.5, "lowest_plasma_frequency_eV": 1.37, "highest_plasma_frequency_eV": 1.79, "resistivity_times_mean_free_path_along_best_axis_1e-16_ohm_m2": 24.9, "resistivity_times_mean_free_path_along_worst_axis_1e-16_ohm_m2": 35.5}, "ground_state": {"method": "r²SCAN", "program": "dft", "energy_above_hull_meV_per_atom": 22, "magnetic_order": "antiferromagnetic"}, "notes_on_the_results": {"notes": ["The plasma frequency is 1.79 eV along b, 1.47 along a and 1.37 along c, with a root mean square of 1.55. On their own k-mesh, these sums have 0.67 states per eV and atom at the Fermi level.", "The resistivity times λ is 24.9 × 10⁻¹⁶ Ω m² along b, 33.4 along a and 35.5 along c, with a harmonic mean of 30.5.", "The remaining notes are on the crystal's structure and ground state.", "The crystal lies 22 meV per atom above another structure of this formula, one from the Materials Project in space group P-62m.", "In its magnetic order, a distortion strains the crystal by up to 1.3% and shifts atoms by up to 0.06 Å, which is averaged out in the structure that is given."]}, "run_times": {"this_property": ["r²SCAN single point with band energies, 22 runs (24 atoms, 324 k-points, spin-polarised): from 63 s (bands at 72 k-points) to 3.9 min (bands at 350 k-points) on 16 vCPUs, summing to 57 min.", "BoltzTraP2, band interpolation and Boltzmann transport, 4 runs (24 atoms, 26 bands): from 4 s (72 irreducible k-points) to 11 s (1,400 irreducible k-points) on 4 vCPUs (AMD EPYC), summing to 25 s.", "BoltzTraP2, band interpolation and Boltzmann transport (24 atoms, 26 bands, 3,822 irreducible k-points): 43 s on 32 vCPUs (Intel Xeon).", "Together these used 15 vCPU-hours."]}}